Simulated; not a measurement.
{"step": "Al(CH3)2* → Al(CH3)* + CH3*", "face": "RuAl(100)", "about": "Part of a network of reactions for the thermal atomic layer deposition of RuAl on itself. The slab was cut from the crystal at rev-vdW-DF2's lattice (a = 2.993 Å), and is 8.8 Å thick, with its lowest 57% of atoms held and Al outermost. In rev-vdW-DF2 it had the lowest surface energy of 8 endings of 5 low-index faces that aren't polar, each in its smallest cell, at chemical potentials midway between those of the film's equilibria with its two neighbouring solids. In rev-vdW-DF2's tests of this slab with Cl, CO and an adatom, a finer k-mesh than the energies' moved an energy of adsorption by up to 0.02 eV (0.9%), a wider cell (where the site was the same) by 0.02 eV (0.9%), and more held layers by 0.02 eV (1.2%), where the percentages are of those energies' mean size.", "method": "Plane-wave PAW DFT in our DFT code. rev-vdW-DF2 made the structures and vibrations, from starts that learned potentials proposed, and r²SCAN+rVV10, optB88-vdW and RPBE are single points on those structures. optB88-vdW is close kin to rev-vdW-DF2, so their agreement shows little, and RPBE has no dispersion, so it binds large fragments too weakly. A star marks what is adsorbed. Each fragment is alone in its cell on a clean face, where a film that grows is crowded and rough. Energies are electronic, with no zero-point energy unless they say so. The slab is Al48Ru36, with its lowest 48 atoms held, in a cell of 1.07 nm² by 27.5 Å, with a dipole correction. Its k-mesh is 2×2 shifted for structures and 3×3 for energies, which are extrapolated from a Gaussian smearing of 0.2 eV. Each energy had a search for lower electronic states. rev-vdW-DF2's also tested for a magnet, and the other methods have spin only where it found one. Wavenumbers are with the slab held still, so by the reduced mass the stretch of a bond to one of its atoms is too low, by up to about half where that atom is much the lighter. Reactants and products are each at their lowest found, and apart, from runs that aren't among those timed here. Atoms count as bonded within 1.22 times the sum of their covalent radii plus 0.1 Å, and hollows of different stacking aren't told apart.", "search": "The learned potential PET-MAD began 18 scans and 40 guesses with the bonds half made, and refined the lowest, which it also tried at 24 other places. Another learned potential climbed from 32 copies of the lowest tops. DFT tried 3 of the lowest paths, and a lower one may exist. Moves between sites and conformers are taken to be faster than the step. One calculator jumped between all these structures, which is the likely cause of any warning on its trajectory's energy.", "known_errors": ["Against 15 barriers of small molecules on Ru, Rh, Ir and NiAl, derived from measurements (three are those of functionals that match molecular beams, one of them RPBE), the mean absolute error was 0.41 eV (46% of the mean size) in rev-vdW-DF2, 0.50 (55%) in r²SCAN+rVV10, 0.35 (39%) in optB88-vdW and 0.16 (18%) in RPBE. On average rev-vdW-DF2 put the 7 from the gas 0.56 eV (77%) too low, the 5 splittings on the surface 0.29 eV (31%) too low and the 3 recombinations 0.28 eV (22%) too high. In rev-vdW-DF2, 29 differences between them of over 0.2 eV (0.87 on average) were 58% off, and 86% had the right sign. So rev-vdW-DF2 missed our pass mark (0.2 eV and 25%, with differences under 50% off and 85% right in sign). RPBE met it. Trends between faces are barely tested. No measured case had a halogen, a precursor or a large ligand, or was on Mo or a silicide.", "In all 26 whole reactions that were checked against tabulated enthalpies (of metal halides, carbonyls and RuO₄), all four methods put the way from the gaseous precursor to the film too far uphill, by a mean 1.6 to 1.9 eV a molecule (47% to 57% of the mean size). Their spread doesn't show this error, and how it's shared among the steps is unknown.", "A random 162 steps were searched again on PET-MAD alone, about three times as hard and from another seed. In rev-vdW-DF2 its top was over 0.1 eV lower (about 14% of a typical barrier) in 24, and that much higher in 11. Only 10 of the lower ones were converged saddles that lead to the products, and those were at most 0.5 eV lower.", "As a test of the program alone, VASP made r²SCAN+rVV10 single points on the same structures for 1099 steps of smaller fragments without spin. Its barriers differed from our DFT code's by a mean 0.004 eV (0.6% of their mean size), and by at most 0.03."], "outcome": "The top is a saddle that was converged on DFT's forces, with a negative curvature along its mode. DFT relaxations from its two sides gave the structures before and after it. Those could stop at 0.05 eV/Å, so either may be a shelf and no true minimum.", "top_above_the_reactants_eV": {"rev-vdW-DF2": 0.6, "r²SCAN+rVV10": 0.93, "optB88-vdW": 0.55, "RPBE": 0.68, "range": "0.38 eV, 55% of their mean size (0.38 eV without RPBE)"}, "reaction_energy_eV": {"rev-vdW-DF2": 0.34, "r²SCAN+rVV10": 0.66, "optB88-vdW": 0.33, "RPBE": 0.27, "range": "0.39 eV, 98% of their mean size (0.33 eV without RPBE)", "signs": "agree"}, "rates": {"about": "By transition-state theory, at kT/h over the highest in free energy of the top and the two sides, with no tunnelling, diffusion or count of equivalent paths. Where two fragments meet, a constant is per site, and is to be multiplied by both coverages. The adsorbate's atoms vibrate harmonically on a rigid slab, with imaginary modes and those under 50 cm⁻¹ raised to that, which understates the entropy of what is loosely bound.", "°C": [200, 300, 400], "forward": {"rev-vdW-DF2_zero_point_change_to_the_top_eV": -0.03, "rev-vdW-DF2_prefactor_over_the_top_at_300_°C_per_s": "2.5e+12", "log10_rate_constant_per_s": {"rev-vdW-DF2": [6.4, 7.4, 8.2], "r²SCAN+rVV10": [2.8, 4.5, 5.7], "optB88-vdW": [6.9, 7.9, 8.6], "RPBE": [5.5, 6.7, 7.6], "range": [4.1, 3.4, 2.9], "range_without_RPBE": [4.1, 3.4, 2.9]}}, "backward": {"rev-vdW-DF2_zero_point_change_to_the_top_eV": 0.0, "rev-vdW-DF2_prefactor_over_the_top_at_300_°C_per_s": "1.1e+12", "log10_rate_constant_per_s": {"rev-vdW-DF2": [9.3, 9.8, 10.1], "r²SCAN+rVV10": [9.1, 9.6, 10.0], "optB88-vdW": [9.8, 10.2, 10.4], "RPBE": [7.7, 8.5, 9.0], "range": [2.1, 1.7, 1.4], "range_without_RPBE": [0.7, 0.6, 0.4]}}}, "in_rev-vdW-DF2": {"apart": {"Al(CH3)2*": "Al to 4 Al and 1 Ru; C to 1 Al", "Al(CH3)*": "Al to 4 Al and 1 Ru; C to 1 Al", "CH3*": "C to 1 Al"}, "along_the_path": {"before": {"eV_against_the_top_on_the_structures_mesh": -0.61, "parting_Al1–C2_Å": 2.09, "bonded": "Al to 4 Al and 1 Ru; C to 1 Al"}, "top": {"eV_against_the_top_on_the_structures_mesh": 0.0, "parting_Al1–C2_Å": 3.56, "bonded": "Al to 2 Al; C to 1 Al"}, "after": {"eV_against_the_top_on_the_structures_mesh": -0.23, "parting_Al1–C2_Å": 4.91, "bonded": "Al to 4 Al and 1 Ru; C to 1 Al (×2)"}}, "at_the_top": {"bonds_to_the_slab_Å": {"Al1–Al(s)": [2.52, 2.81], "C2–Al(s)": [2.02]}, "own_bonds_Å": {"C2–H3": 1.11, "C2–H4": 1.1, "C2–H5": 1.1, "Al1–C6": 2.04, "C6–H7": 1.1, "C6–H8": 1.1, "C6–H9": 1.11}, "bader_charge_e": -1.17, "bader_charges_e": {"Al1": 0.46, "C2": -0.68, "H3": -0.06, "H4": -0.04, "H5": -0.03, "C6": -0.82, "H7": 0.02, "H8": 0.0, "H9": -0.03}, "work_function_eV": {"clean": 3.36, "with_it": 3.66}, "largest_move_of_a_slab_atom_Å": 0.32, "wavenumbers_cm-1": "32i 90 101 110 130 162 174 194 199 450 518 588 596 608 619 1165 1190 1354 1377 1391 1396 2834 2868 2932 2937 2969 2989", "structure_Å": "Al1 0.00 0.00 2.20; C2 3.55 -0.24 2.33; H3 2.68 -0.73 2.82; H4 4.43 -0.83 2.63; H5 3.66 0.76 2.80; C6 0.84 1.80 2.69; H7 1.46 1.49 3.55; H8 0.00 2.41 3.07; H9 1.49 2.49 2.11; Al(s) 0.94 1.56 0.07; Al(s) -0.79 -1.07 0.06; Al(s) 3.41 -0.16 0.32"}}, "run_times": ["a search for a fragment's poses with the learned potential PET-MAD (93 atoms): 496 s on 16 vCPUs (AMD EPYC).", "a search for a step's saddles with the learned potential PET-MAD (93 atoms): 1,569 s on 16 vCPUs (AMD EPYC).", "rev-vdW-DF2 search for a saddle and its ends in our DFT code, with the learned potential PET-MAD choosing the steps, 2 runs (93 atoms): 750 to 1,725 s each on 16 vCPUs (AMD EPYC).", "rev-vdW-DF2 relaxation of a slab in our DFT code (84 atoms): 28 s on 16 vCPUs (AMD EPYC).", "rev-vdW-DF2 single point on a slab in our DFT code, with a search for lower electronic states, 3 runs (84 to 93 atoms): 16 to 418 s each on 16 vCPUs (AMD EPYC).", "r²SCAN+rVV10 single point on a slab in our DFT code, with a search for lower electronic states, 2 runs (84 to 93 atoms): 105 to 207 s each on 16 vCPUs (AMD EPYC).", "optB88-vdW single point on a slab in our DFT code, with a search for lower electronic states, 2 runs (84 to 93 atoms): 30 to 75 s each on 16 vCPUs (AMD EPYC).", "RPBE single point on a slab in our DFT code, with a search for lower electronic states, 2 runs (84 to 93 atoms): 25 to 49 s each on 16 vCPUs (AMD EPYC).", "searches for saddles and their ends with a learned potential, and not DFT (93 atoms): 17 s on one shared H100.", "rev-vdW-DF2 force constants of an adsorbate by finite differences in our DFT code, 2 runs (93 atoms): 450 to 536 s each on 16 vCPUs (AMD EPYC)."]}